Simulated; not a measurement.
{"formula": "LaNi2BiAs", "space_group": "P4/nmm", "property": "optical response and colour of a metal", "method": {"name": "r²SCAN", "program": "dft", "known_error": "In our tests on 21 metals, its reflectance near 633 nm missed the measured one by 4 percentage points in the median, but by 19 to 28 in copper, TiN and AuAl₂, and in an earlier test by 38 in VN."}, "notes": ["The spectrum is that of independent particles, without local fields or spin–orbit coupling. The free electrons' damping isn't calculated, but taken as 0.1 eV. The transitions between bands are smeared by 0.1 eV, and their lifetimes, which would smooth peaks and dips, are left out.", "A reflectance is a flat surface's at normal incidence, and the colour is that of its mirror reflection in daylight. They and ε are means over polarisations. The film is free-standing and has that mean ε, and the sunlight is AM1.5G. The sphere is far smaller than the wavelength, and a value for a range is a mean over photon energy. The dip is the lowest clear local minimum from 390 to 750 nm, and its place is only rough.", "r²SCAN misplaces the f levels of La, so the transitions from or to them are unreliable.", "The lowest plasmon is taken as the first energy at which ε₁ rises through zero with an ε₂ under 2, or under 5 if that zero is sharp. The strongest peak of energy loss can lie far higher. Over 8 eV ε₁ often grazes zero, so the plasmon can be many eV wide, and another zero could have counted. Its energy hasn't been tested against measurement."], "values": {"unscreened_plasma_energy_of_free_electrons_eV": 3.59, "least_unscreened_plasma_energy_over_polarisations_eV": 2.58, "polarisation_of_plasmon_and_onset": "across c", "lowest_plasmon_eV": 14.49, "interband_onset_eV": null, "reflectance_percent": {"450 nm": 41, "550 nm": 47, "633 nm": 50, "650 nm": 49}, "permittivity_at_633_nm": {"ε1": 1.6, "ε2": 17}, "dip_in_reflectance": {"wavelength_nm": 410, "reflectance_percent": 37}, "interband_ε2": {"0.5 eV": 55, "0.75 eV": 48, "1 eV": 30, "1.25 eV": 18, "1.5 eV": 17, "2 eV": 16, "3 eV": 9.8, "5 eV": 9.7}, "colour_CIELAB": {"L*": 74, "a*": -1, "b*": 6, "C*": 6}, "sunlight_absorbed_by_an_opaque_piece_percent": 47, "daylight_through_a_10_nm_film_percent": 30, "width_of_hyperbolic_range_eV": 0.0, "absorption_of_a_small_sphere_in_water_um2_per_um3": {"400 to 700 nm": 17, "700 to 1350 nm": 7.1}, "mean_interband_ε2_from_800_to_2500_nm": 33}, "structure": {"origin_choice": 2, "cell": {"a": 4.464, "c": 9.814}, "sites": [["La", "2c", 0.25, 0.25, 0.2664], ["Ni", "2a", 0.75, 0.25, 0], ["Ni", "2c", 0.25, 0.25, 0.5925], ["Bi", "2c", 0.25, 0.25, 0.8641], ["As", "2b", 0.75, 0.25, 0.5]], "relaxed_in": "r²SCAN", "starting_structure": "a calculated one, made by putting other elements into a structure from the Materials Project or the Crystallography Open Database and relaxing it with the learned potential PET-OMat"}, "ground_state": {"method": "r²SCAN", "program": "dft", "energy_above_hull_meV_per_atom": 62, "magnetic_order": "none"}, "notes_on_the_results": {"notes": ["The free electrons' plasma energy is 3.59 eV (4.0 across c and 2.6 along c). The plasmon is given for light polarised across c, where the crystal conducts best. That polarisation's ε₁ first rises through zero at 1.48 eV, but with an ε₂ of 17 that is too damped to count as a plasmon. The lowest zero that is sharp, or has little loss, is the plasmon at 14.49 eV.", "Up to 8 eV, the mean ε₂ of the transitions between bands has a local peak of 13 at 3.6 eV. For light polarised across c, the ε₂ of the transitions between bands is already over 1 at 0.3 eV, the lowest energy that is looked at, so no onset is given. A clear window, in which it stays under 1 just above the plasmon, is looked for only where the plasmon lies under 5 eV.", "At 633 nm, depending on the polarisation, it reflects 51% across c and 47% along c, a contrast of 3 points by the unrounded values.", "The absorption of a small sphere of it in water has no strong, clear peak between 0.5 and 5 eV, but rises to 45 μm² per μm³ by 5 eV. The sphere's plasmon needs ε₁ near −3.5 and a small ε₂.", "From 3.66 eV to 4.33 eV, ε₁ is negative for one polarisation and positive for another, and that is the widest of several such stretches. But to count as hyperbolic it has to be larger in size than ε₂ in both, and no such range is 0.05 eV wide. Within that stretch it comes nearest at 3.88 eV, where ε is 2.2 + 12i across c and −1.8 + 11i along c."]}, "run_times": {"this_property": ["r²SCAN single point with independent-particle optics (10 atoms, 294 k-points, 147-point k-mesh for the optics, 179 bands, k·p interpolation between the k-points): 1.8 min on 4 vCPUs (AMD EPYC)."]}}